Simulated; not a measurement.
{"formula": "LaNiAuSn2", "space_group": "P4/nmm", "property": "Mössbauer parameters", "of": {"nucleus": "119Sn"}, "method": {"name": "r²SCAN", "program": "dft", "known_error": "In our tests its isomer shifts missed 27 measured ones by 0.12 mm/s on average, and its splittings were typically a quarter off, and too large for tin(II)."}, "notes": ["The parameters are for atoms at rest. Velocities are for the γ ray of 23.87 keV. The splitting has the sign of eQVzz, for the excited level's tabulated quadrupole moment Q of −132 mb (Stone, IAEA, INDC(NDS)-0833, 2021). A site's number counts its element's sites in the structure's order.", "The isomer shift is against CaSnO₃ or SnO₂, from the density at the nucleus by a straight line that is fitted to the measured shifts of 27 sites. How well it ranks similar crystals hasn't been tested.", "Spin–orbit coupling is left out, which can move the gradients at and beside Au and Sn. In our tests it moved some heavy elements' by next to nothing, and Bi's in Bi₂Se₃ by over half."], "structure": {"origin_choice": 2, "cell": {"a": 4.585, "c": 10.452}, "sites": [["La", "2c", 0.25, 0.25, 0.2518], ["Ni", "2c", 0.25, 0.25, 0.6109], ["Au", "2a", 0.75, 0.25, 0], ["Sn", "2b", 0.75, 0.25, 0.5], ["Sn", "2c", 0.25, 0.25, 0.8479]], "relaxed_in": "r²SCAN", "starting_structure": "a calculated one from the Open Quantum Materials Database"}, "values": {"sites": {"Sn1": {"isomer_shift_mm_per_s": 1.73, "quadrupole_splitting_mm_per_s": 0.9, "Vzz_1e21_V_per_m2": -10.9, "asymmetry": 0, "Vzz_axis": "along c"}, "Sn2": {"isomer_shift_mm_per_s": 1.79, "quadrupole_splitting_mm_per_s": 0.14, "Vzz_1e21_V_per_m2": -1.7, "asymmetry": 0, "Vzz_axis": "along c (towards a neighbouring Ni)"}}, "mean_isomer_shift_mm_per_s": 1.76}, "ground_state": {"method": "r²SCAN", "program": "dft", "energy_above_hull_meV_per_atom": 0, "magnetic_order": "none"}, "notes_on_the_results": {"notes": ["At Sn2, a coarser mesh of k-points changes the quadrupole splitting by 0.01 mm/s.", "By Löwdin's projections, Sn1's valence shell holds 1.41 s and 2.92 p electrons, of which the p orbital along the axis of Vzz holds 1.09 electrons, and the two across it 0.91 each on average; Sn2's valence shell holds 1.46 s and 3.09 p electrons, of which the p orbital along the axis of Vzz holds 1.01 electrons, and the two across it 1.04 each on average. These counts move charge from anions to cations, so they compare only between sites with like neighbours, and to about 0.03 electron. In our tests an imbalance of under 0.2 electron followed the gradient poorly. In a few test crystals an s electron was worth about +3.6 mm/s of shift, and a p electron −0.4."]}, "run_times": {"this_property": ["r²SCAN single point with electric field gradients (10 atoms, 1,800 k-points): 31 s on 16 vCPUs (AMD EPYC).", "r²SCAN single point with electric field gradients (10 atoms, 800 k-points): 40 s on 4 vCPUs (AMD EPYC).", "r²SCAN single point (10 atoms, 384 k-points): 32 s on 4 vCPUs (AMD EPYC).", "Together these used 13 vCPU-minutes."]}}